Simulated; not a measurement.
{"formula": "PdTiSe4", "space_group": "P2/m", "property": "one free layer's structure and bands, and the energy to peel it off the crystal", "method": {"name": "r²SCAN+rVV10", "program": "dft", "known_error": "In our tests its exfoliation energies lay within the wide scatter of measurements for three crystals and 35% under the one measurement for a fourth, and of gapless layers only graphene has been compared, whose work function it put 0.3 eV too low."}, "notes": ["The layer's values leave out spin–orbit coupling.", "The shortest contact between the crystal's layers is Se–Se.", "The layer was relaxed with about 14 Å of vacuum between its images, keeping its symmetry, and wasn't tested for distortions or unstable vibrations. Its cell is converged to about 0.3% by its stress, with any steps made between relaxations in fixed cells.", "The space group and the ground state are the bulk crystal's, as are the sizes of the errors in the later notes, though their warnings about the method hold for the layer too."], "caution": "Some of these results are doubtful; see the notes after them.", "values": {"exfoliation_energy_meV_per_Å2": 22.2, "exfoliation_energy_meV_per_atom": 82, "layer_band_gap_eV": 0.0, "layer_states_at_fermi_level_per_eV_per_atom": 0.24, "layer_band_overlap_eV": 0.26, "layer_work_function_eV": 5.43, "layer_magnetic_order": "none", "layer_thickness_between_outermost_nuclei_Å": 3.04, "layer_strain_when_freed_percent": {"least": -1.0, "greatest": -0.7}, "layer_spacing_in_the_crystal_Å": 5.87, "shortest_contact_between_layers_Å": 3.54}, "structure": {"free_layer": {"layer_group_in_its_standard_setting": "p2/m11", "cell": {"a": 3.591, "b": 6.071, "gamma": 90.0}, "columns": ["element", "x", "y", "height_Å"], "atoms": [["Pd", 0.0, 0.0, 0.0], ["Ti", 0.5, 0.5, 0.0], ["Se", 0.0, 0.3348, -1.518], ["Se", 0.5, 0.8408, -1.477], ["Se", 0.5, 0.1592, 1.477], ["Se", 0.0, 0.6652, 1.518]], "relaxed_in": "r²SCAN+rVV10"}, "bulk_crystal": {"cell": {"a": 6.114, "b": 3.628, "c": 5.873, "beta": 90.91}, "sites": [["Pd", "1a", 0, 0, 0], ["Ti", "1e", 0.5, 0.5, 0], ["Se", "2m", 0.3326, 0, 0.7428], ["Se", "2n", 0.1633, 0.5, 0.2468]], "relaxed_in": "r²SCAN+rVV10", "starting_structure": "a calculated one from the Alexandria database"}}, "ground_state": {"method": "r²SCAN+rVV10", "program": "dft", "energy_above_hull_meV_per_atom": 65, "magnetic_order": "none"}, "notes_on_the_results": {"notes": ["The layer's bands overlap only slightly, and the method makes gaps too narrow, so the real layer may have one."]}, "run_times": {"this_property": ["r²SCAN+rVV10 single point, 11 runs (6 atoms): from 15 s (135 k-points, spin-polarised, cell with vacuum) to 28 s (1,620 k-points) on 16 vCPUs (AMD EPYC), summing to 3.8 min.", "r²SCAN+rVV10 single point, 2 runs (6 atoms, cell with vacuum): 19 s (144 k-points) and 20 s (135 k-points) on 4 vCPUs (AMD EPYC).", "r²SCAN+rVV10 relaxation in a fixed cell, 4 runs (6 atoms, 135 k-points, cell with vacuum, 4 steps): 12 to 14 s each on 16 vCPUs (AMD EPYC), summing to 53 s.", "r²SCAN+rVV10 single point with band energies, 2 runs (6 atoms, 144 k-points, cell with vacuum): 12 s (bands at 61 k-points) and 18 s (bands at 187 k-points) on 16 vCPUs (AMD EPYC).", "Together these used 85 vCPU-minutes."]}}